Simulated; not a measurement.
{"formula": "In2CrSbO8", "space_group": "Cmmm", "property": "relaxed structure and formation energy", "method": {"name": "r²SCAN+U (U = 1 eV on Cr)", "program": "dft", "known_error": "On oxides and halides with a U in our tests, it missed measured formation enthalpies by 0.03 eV per atom and volumes by 1% on average. Its competing phases and elements may have used any of our builds. Put on one zero, their energies agreed within 0.13 meV per atom in nine of ten, but about one magnetic run in fifty ended in another state."}, "notes": ["The values with spin–orbit coupling rest on a further run, with no atom moved and the spins started along c. All the others leave it out.", "The hull is built from a list of measured and predicted phases of these elements, in the same method. Most of those were relaxed by a learned potential and then loosely by DFT, which in a few left the potential's cell as it was.", "The energies of the metals with a U, and of O₂, F₂ and Cl₂, each have a shift that is fitted to measured formation enthalpies.", "A label such as O1 counts that element's sites, in the structure's order.", "Our list of phases has no other structure of this formula, so none was compared.", "Its gap is called direct or indirect in the zone of the magnetic cell, which is twice as large as the crystal's primitive cell and folds its bands.", "r²SCAN+U can choose the wrong magnetic order, or give one to a crystal that really has none."], "caution": "Some of these results are doubtful; see the notes after them.", "values": {"formation_energy_eV_per_atom": -1.733, "energy_above_hull_meV_per_atom": 103, "band_gap_eV": 0.52, "gap_is_direct": false, "least_direct_gap_eV": 0.85, "density_g_per_cm3": 6.3, "volume_Å3_per_atom": 11.66, "magnetic_order": "antiferromagnetic", "kind_of_order_is_decided_in_this_method": false, "net_moment_μB_per_formula_unit": 0.0, "formation_energy_with_spin_orbit_eV_per_atom": -1.728, "band_gap_with_spin_orbit_eV": 0.52, "dimensions_of_bonding": 3, "is_polar": false, "nearest_neighbours_Å": {"Cr–O": 1.79, "Sb–O": 1.93, "In–O": 2.1}, "neighbours": {"In": "6 O (2 at 2.10, 2 at 2.15 and 2 at 2.16 Å) [InO₆ octahedron, angles 81 to 95°]", "Cr": "6 O (2 at 1.79 and 4 at 1.95 Å) [CrO₆ octahedron, angles 78 to 102°]", "Sb": "6 O (2 at 1.93 and 4 at 2.03 Å) [SbO₆ octahedron, angles 75 to 105°]", "O1": "1 Cr at 1.79 Å and 2 In at 2.15 Å", "O2": "1 Sb at 1.93 Å and 2 In at 2.10 Å", "O3": "1 Cr at 1.95 Å, 1 Sb at 2.03 Å and 1 In at 2.16 Å"}, "shortest_distances_of_other_pairs_Å": {"In–In": 3.07, "Cr–Sb": 3.13, "In–Cr": 3.63, "In–Sb": 3.66}, "lowest_mixture_of_other_formulas": [{"formula": "InSbO4", "space_group": "P2_1/c", "share_of_atoms": 0.5, "formation_energy_eV_per_atom": -1.822, "structure_is_from": "Alexandria"}, {"formula": "Cr5O12", "space_group": "Pbcn", "share_of_atoms": 0.283, "formation_energy_eV_per_atom": -1.84, "structure_is_from": "the Materials Project"}, {"formula": "In2O3", "space_group": "Ia-3", "share_of_atoms": 0.208, "formation_energy_eV_per_atom": -1.94, "structure_is_from": "the Materials Project"}, {"formula": "O2", "share_of_atoms": 0.008}], "energy_above_that_mixture_meV_per_atom": 103}, "structure": {"cell": {"a": 6.588, "b": 6.792, "c": 6.256}, "sites": [["In", "4k", 0, 0, 0.2456], ["Cr", "2b", 0.5, 0, 0], ["Sb", "2c", 0.5, 0, 0.5], ["O", "4g", 0.229, 0, 0], ["O", "4h", 0.2069, 0, 0.5], ["O", "8n", 0, 0.3187, 0.2413]], "relaxed_in": "r²SCAN+U (U = 1 eV on Cr)", "before_relaxation": {"source": "a calculated one from the Alexandria database", "space_group": "Cmmm", "cell": {"a": 6.677, "b": 6.909, "c": 6.341}, "sites": [["In", "4k", 0, 0, 0.2458], ["Cr", "2b", 0.5, 0, 0], ["Sb", "2c", 0.5, 0, 0.5], ["O", "4g", 0.2257, 0, 0], ["O", "4h", 0.2062, 0, 0.5], ["O", "8n", 0, 0.3196, 0.2417]]}}, "notes_on_the_results": {"notes": ["A learned potential took the relaxation's first steps, and DFT finished it. Its relaxation looked for no distortion of lower symmetry, except any that an order of spins or orbitals brings. A separate calculation of its harmonic phonons, in the same method, gave an imaginary mode. That may mean that the crystal would distort at 0 K, but in a metal or a magnet it can also be only an error of that calculation. These values are for the structure as given.", "Through its 6 O, In shares edges with 2 In, and corners with 4 Cr and 4 Sb. Through its 6 O, Cr shares edges with 2 Sb, and corners with 8 In. Through its 6 O, Sb shares edges with 2 Cr, and corners with 8 In.", "The formation energy is relative to tetragonal In, Cr's fitted energy, rhombohedral Sb and O₂'s fitted energy.", "The magnetic order is undecided, since the lowest states are too close to rank with confidence.", "The gap depends on the order: in r²SCAN+U and on the same k-points, another state, with a net moment of 1.0 μB per formula unit, has a gap that is 0.26 eV narrower.", "Occupations of the d shells' natural orbitals, out of 1 for each spin, with U = 1 eV on Cr: Cr, majority 0.97, 0.47 × 2, 0.45, 0.41 and minority 0.39, 0.37, 0.28, 0.27, 0.10.", "The electrons with a U may settle in several states, and this is the lowest that a search found in this cell.", "In our tests on oxides of tetravalent or pentavalent Cr, so narrow a gap in r²SCAN with a U was typically a quarter of HSE06's. So it may be several times too narrow, though the only one that we could set against measurement was too wide."]}, "run_times": {"relaxation_and_ground_state": ["The learned potential PET-OMat, first guess at the structure, which DFT may not use (12 atoms): 14 s on 4 vCPUs (AMD EPYC).", "r²SCAN+U single point, 12 runs: from 9 s (12 atoms, 144 k-points, light settings) to 25 s (12 atoms, 256 k-points, spin-polarised) on 4 vCPUs (AMD EPYC), summing to 2.9 min.", "r²SCAN+U single point, 9 runs (24 atoms, spin-polarised): from 9 s (72 k-points, light settings) to 18 s (128 k-points) on 16 vCPUs (AMD EPYC), summing to 1.9 min.", "r²SCAN+U search for the lowest filling of the orbitals, 2 runs (spin-polarised, light settings): 7 s (12 atoms, 3×3×3 k-mesh) and 11 s (24 atoms, 16 k-points) on 4 vCPUs (AMD EPYC).", "r²SCAN+U relaxation (12 atoms, 144 k-points, spin-polarised, 6 steps): 14 s on 16 vCPUs (AMD EPYC).", "r²SCAN+U single point with band energies, 3 runs (24 atoms, spin-polarised): from 13 s (48 k-points, bands at 14 k-points) to 38 s (128 k-points, bands at 99 k-points) on 16 vCPUs (AMD EPYC), summing to 74 s.", "r²SCAN+U+SOC single point with band energies (24 atoms, 48 k-points, bands at 14 k-points): 2.7 min on 16 vCPUs (AMD EPYC).", "Together these used 1.8 vCPU-hours."]}}